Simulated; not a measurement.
{"subject": "A step of wet etching: the Mo–O bond of MoO₂(OH)–OMoO₂OH, attacked in water by HF₂⁻, with 1 further water molecule", "context": "The cluster is a free molecule that stands for one site of MoO₃, as on the metal in an oxidising bath, with no lattice to hold it. A metal starts with at most four neighbours here, fewer than it has in many solids, and so may react far more easily than its film. Its levels include its uptake of water, which is taken to be fast, so they aren't like for like with a nonmetal's. It can take up only the case's own few waters, which it shares with any second metal, so it may still have too few. The etchant is met in buffered and dilute HF. Clusters and etchants are crossed systematically, so this needn't be a workable etch, and one step's rate isn't a film's etch rate.", "cluster_smiles": "[O]=[Mo](=[O])([OH])[O:2][Mo:1](=[O])(=[O])[OH]", "etchant_smiles": "[F-:3].F", "numbered_atoms": "1 is the centre, 2 leaves it, and 3 or an atom like it attacks. Protons on N, O, S and halogens are free to move, so the names are of the starting forms.", "total_charge": -1, "method": {"search": "A learned potential (OrbMol-v2), with a correction for the solvent that we fitted to DFT, searched at random for the complexes, intermediates and saddles, with protons passing directly or by way of the other molecules. It kept only paths on which the named etchant breaks the named bond, though a water may bind the centre too, and which leave the cluster's other bonds whole. So an attack by another of the molecules, on another bond or on a capping group may be faster. It also left out structures with a further bridge to a metal, which can be much lower. Most of that search ran on a quicker network that we taught to copy the potential, which then refined the lowest. A second search tried more of the waters on each metal, and other ways of sharing them and their protons, at the minima and saddles of the likelier paths, and a third did so again at those that then seemed to decide the barrier. DFT converged those that seemed clearly lower, and ωB97M-V chose among them. B3LYP-D4 binds each of a metal's ligands about 10 kJ/mol more weakly than ωB97M-V. That, and its liking for H₃O⁺, were then allowed for in choosing those forms, the paths and the side wells. All structures are closed shells, so no path by way of radicals, or of the solid's own electrons and holes, was searched.", "structures_and_vibrations": "B3LYP-D4 in PySCF, in a C-PCM continuum of water with SMD's radii (but at least 2 Å for metals), then converged the lowest candidates, followed each saddle downhill to both its ends by relaxations in short steps, and gave the vibrations, by differences of its forces. Its basis is def2-SVP on H to F, and def2-TZVP on heavier atoms without the main groups' f functions, with diffuse functions on N, chalcogens and halogens. Every structure, vibration and energy here is from DFT or beyond. ", "energies": "Final energies are single points by PySCF, in the def2-TZVPD basis with density fitting, in SMD's continuum of water at 25 °C, with SMD18's radii for Br and I and at least 2 Å for each metal. Elements past Kr have def2's scalar-relativistic core potentials, and there is no other relativity, no spin–orbit coupling and no counterpoise correction. The second continuum is C-PCM, with 1.2 times the van der Waals radii (1.32 Å for H, and at least 2.4 Å for metals) and no surface tensions. The values in a vacuum are on the same structures. There most ions with two or more negative charges don't bind their last electrons, which only the basis holds in. CCSD(T) is a composite estimate of its basis limit in a vacuum, with ωB97M-V's solvation energy added: Hartree–Fock in quadruple zeta, MP2's correlation extrapolated from triple and quadruple zeta (both by PySCF), and Psi4's DLPNO-CCSD(T) less its local MP2 in triple zeta, with its normal cut-offs, but for a tight one on pairs and looser ones on triples. The bases are jun-cc-pV(n+d)Z for H, B to F and Al to Cl, cc-pwCVnZ for the d block, and aug-cc-pwCVnZ less its highest diffuse shell for the heavier p block, with core potentials from Cu on. The d block's outer cores and the heavier p block's d shells are correlated, and other cores are frozen. On 14 small reactions of ours, the local approximation was 0.014 eV (0.6% of their mean size) from canonical CCSD(T) on average, and at most 0.04 eV (3%), and bound every complex a little too weakly.", "charges_and_bond_orders": "Charges, Wiberg's bond orders (both in intrinsic atomic orbitals) and frontier levels are ωB97M-V's in SMD. Atoms are numbered by their lines in that point's own structure, and angles are in degrees.", "free_energies": "A free energy adds to each method's energy the zero-point and thermal terms of a rigid rotor and harmonic oscillator, with Grimme's free-rotor entropy for soft modes, at 1 mol/L. Each state is the lowest arrangement that was found for it, with no symmetry number or entropy of conformers, so values are for one bond. Changes of conformer and of hydrogen bonds, the moves of protons away from an intermediate's centre or within the reactants' and products' complexes, and a metal's uptake of water are all taken to be fast.", "barriers_and_rates": "The barrier is the largest rise in free energy along the path, from the separate reactants, their complex, or any intermediate that is reached before that rise's top. B3LYP-D4, with estimated thermal terms, judges which minima off the path are so reached. But where such a minimum seemed deep enough to raise the barrier, and its way in lay within about 30 kJ/mol of that top, ωB97M-V at 25 °C settles it for all methods. Every method's barrier is along the path that is lowest by ωB97M-V, which needn't be its own lowest. Rates are Eyring's, with no tunnelling or recrossing. The continuum is that of pure water at 25 °C at every temperature, which is a rough stand-in for a hot or concentrated bath, and its own entropy is counted in the energy. Bringing molecules together costs a gas's entropy here, so a barrier from the separate reactants probably grows too fast with temperature, by roughly 15 kJ/mol in 100 K, and these rates give no reliable activation energy."}, "known_errors": "These calculations missed their check against measurements, in every method. On 31 measured rates of molecules in water, ωB97M-V's barriers are 13 kJ/mol (17%) off on average, which is over a hundredfold in rate. It orders 49 of 53 clearly different pairs of molecules' rates rightly, but its differences are about as far off as the measured ones are large. Against 19 etch rates of Si, Ge and their compounds, each taken as one site's barrier, it's 27 kJ/mol (30%) off, and orders only 16 of 21 clear pairs rightly, so it doesn't predict selectivities. Its 22 activation energies are 30 kJ/mol (51%) too low on average. No molecule tested an oxidation, fluoride's attack on Si, or any bond of Si or Ge but Si–O, and nothing tested HfO₂, ZrO₂, a low-k film or any III–V compound but AlN. For metals, ωB97M-V's barriers are 15 kJ/mol (29%) too low on average for eight exchanges on dissolved Al and Ga. Against nine etch rates of metals' oxides they are 44 (54%) too low, and order only 8 of 14 clear pairs rightly. The continuum alone hydrates a small ion too weakly, so with few waters the separate reactants lie too high, by tens of kJ/mol where there are none, and the levels above them are too low. The barrier can still be much higher, with so little water to carry a proton or hydrate the group that leaves. In our own tests, three new searches in place of the one, with an earlier and less thorough way of following them up, moved 102 barriers by 4 kJ/mol (6%) on average, 13 of them by over 10, and by at most 26. Converging and vibrating the structures again in a triple-zeta basis on every atom moved 21 smaller cases' barriers by 1.2 kJ/mol (1.4%) on average, and by at most 4. The forces leave out the grid's response. Adding it, on a finer grid, moved 34 structures' free energies by 0.3 kJ/mol on average (0.4% of a typical barrier), and by at most 3.", "separate_reactants": {"about": "The zero of every level is the cluster alone at 1 mol/L, and the etchant together with its waters at 1 mol/L, each in the continuum. Its metal has taken up no more water there, so the other levels include any that it then binds.", "cluster": {"centre": "Mo6", "centre's_charge": 1.97, "centre's_neighbours": [{"atoms": "Mo6–O5", "group": "O(Mo), which leaves", "length_ang": 1.88, "bond_order": 0.76, "charge": -0.8, "hydrogen_bonds_accepted": 0}, {"atoms": "Mo6–O7", "group": "O", "length_ang": 1.697, "bond_order": 1.72, "charge": -0.62, "hydrogen_bonds_accepted": 0, "angle_from_the_leaving_atom": 110}, {"atoms": "Mo6–O8", "group": "O", "length_ang": 1.695, "bond_order": 1.73, "charge": -0.61, "hydrogen_bonds_accepted": 0, "angle_from_the_leaving_atom": 108}, {"atoms": "Mo6–O9", "group": "OH", "length_ang": 1.867, "bond_order": 0.87, "charge": -0.77, "hydrogen_bonds_accepted": 0, "angle_from_the_leaving_atom": 111}], "highest_filled_eV": -11.493, "lowest_empty_eV": -0.696, "imaginary_modes_counted_as_real_per_cm": ["28i"]}, "etchant_with_its_waters": {"molecules": "HF₂⁻ + H₂O", "highest_filled_eV": -11.22, "imaginary_modes_counted_as_real_per_cm": ["16i"]}}, "mechanism": "binding first: the metal takes a new group, beside its waters or in place of one, and the bond breaks afterwards", "lowest_path_found": [{"point": "the reactants' complex", "molecules": "Mo₂HO₇⁻ + 2 HF + H₂O", "free_energy_at_25_C_kJ_per_mol": {"ωB97M-V": -8.9, "PBE0-D3(BJ)": -22.0, "r²SCAN-D4": -27.7, "LC-ωPBE-D3(BJ)": -5.5, "ωB97M-V in C-PCM": -21.8}, "energy_without_thermal_terms_by_ωB97M-V_kJ_per_mol": -73.6, "centre": "Mo6", "centre's_charge": 1.91, "centre's_neighbours": [{"atoms": "Mo6–O5", "group": "O(Mo), which leaves", "length_ang": 1.911, "bond_order": 0.68, "charge": -0.82, "hydrogen_bonds_accepted": 0}, {"atoms": "Mo6–O7", "group": "O", "length_ang": 1.719, "bond_order": 1.6, "charge": -0.71, "hydrogen_bonds_accepted": 0, "angle_from_the_leaving_atom": 110}, {"atoms": "Mo6–O8", "group": "O", "length_ang": 1.733, "bond_order": 1.49, "charge": -0.73, "hydrogen_bonds_accepted": 1, "angle_from_the_leaving_atom": 109}, {"atoms": "Mo6–O9", "group": "O", "length_ang": 1.759, "bond_order": 1.33, "charge": -0.75, "hydrogen_bonds_accepted": 1, "angle_from_the_leaving_atom": 110}]}, {"point": "saddle 1", "what": "Between the two ends of its descents, Mo6–F11 forms and H15 moves from F11 to O12.", "unstable_mode_per_cm": "50i", "that_mode_mostly_changes": ["Mo6–F11", "O12–H15", "F11–H15"], "free_energy_at_25_C_kJ_per_mol": {"ωB97M-V": 4.2, "PBE0-D3(BJ)": 0.0, "r²SCAN-D4": -14.4, "LC-ωPBE-D3(BJ)": 11.3, "ωB97M-V in C-PCM": -11.0}, "energy_without_thermal_terms_by_ωB97M-V_kJ_per_mol": -63.8, "centre": "Mo6", "centre's_charge": 1.93, "centre's_neighbours": [{"atoms": "Mo6–O5", "group": "O(Mo), which leaves", "length_ang": 1.886, "bond_order": 0.77, "charge": -0.83, "hydrogen_bonds_accepted": 0}, {"atoms": "Mo6–O7", "group": "O", "length_ang": 1.698, "bond_order": 1.75, "charge": -0.6, "hydrogen_bonds_accepted": 0, "angle_from_the_leaving_atom": 102}, {"atoms": "Mo6–O8", "group": "O", "length_ang": 1.705, "bond_order": 1.68, "charge": -0.65, "hydrogen_bonds_accepted": 0, "angle_from_the_leaving_atom": 112}, {"atoms": "Mo6–O9", "group": "OH", "length_ang": 1.896, "bond_order": 0.8, "charge": -0.81, "hydrogen_bonds_accepted": 0, "angle_from_the_leaving_atom": 121}, {"atoms": "Mo6–F11", "group": "FH", "length_ang": 2.403, "bond_order": 0.13, "charge": -0.58, "hydrogen_bonds_accepted": 0, "angle_from_the_leaving_atom": 78}], "other_changing_bonds": [{"atoms": "F11–H15", "length_ang": 1.102, "bond_order": 0.44}, {"atoms": "O12–H15", "length_ang": 1.256, "bond_order": 0.37}]}, {"point": "intermediate 1", "what": "an intermediate with the bond whole, and a new group other than water on the metal", "molecules": "Mo₂H₄O₈F⁻ + HF", "free_energy_at_25_C_kJ_per_mol": {"ωB97M-V": -35.6, "PBE0-D3(BJ)": -27.5, "r²SCAN-D4": -47.5, "LC-ωPBE-D3(BJ)": -27.2, "ωB97M-V in C-PCM": -63.7}, "energy_without_thermal_terms_by_ωB97M-V_kJ_per_mol": -112.0, "centre": "Mo6", "centre's_charge": 1.92, "centre's_neighbours": [{"atoms": "Mo6–O5", "group": "O(Mo), which leaves", "length_ang": 1.907, "bond_order": 0.73, "charge": -0.81, "hydrogen_bonds_accepted": 0}, {"atoms": "Mo6–O7", "group": "O", "length_ang": 1.7, "bond_order": 1.75, "charge": -0.59, "hydrogen_bonds_accepted": 0, "angle_from_the_leaving_atom": 100}, {"atoms": "Mo6–O8", "group": "O", "length_ang": 1.7, "bond_order": 1.75, "charge": -0.59, "hydrogen_bonds_accepted": 0, "angle_from_the_leaving_atom": 100}, {"atoms": "Mo6–O9", "group": "OH₂", "length_ang": 2.352, "bond_order": 0.19, "charge": -0.75, "hydrogen_bonds_accepted": 0, "angle_from_the_leaving_atom": 82}, {"atoms": "Mo6–F11", "group": "F", "length_ang": 1.926, "bond_order": 0.56, "charge": -0.57, "hydrogen_bonds_accepted": 0, "angle_from_the_leaving_atom": 150}, {"atoms": "Mo6–O12", "group": "OH₂", "length_ang": 2.352, "bond_order": 0.18, "charge": -0.76, "hydrogen_bonds_accepted": 0, "angle_from_the_leaving_atom": 81}]}, {"point": "saddle 2", "what": "Between the two ends of its descents, Mo6–F11 forms and H13 moves from F11 to O3.", "unstable_mode_per_cm": "430i", "that_mode_mostly_changes": ["O3–H13", "F11–H13"], "free_energy_at_25_C_kJ_per_mol": {"ωB97M-V": -23.7, "PBE0-D3(BJ)": -17.1, "r²SCAN-D4": -41.2, "LC-ωPBE-D3(BJ)": -16.7, "ωB97M-V in C-PCM": -54.7}, "energy_without_thermal_terms_by_ωB97M-V_kJ_per_mol": -91.1, "centre": "Mo6", "centre's_charge": 1.93, "centre's_neighbours": [{"atoms": "Mo6–O5", "group": "O(Mo), which leaves", "length_ang": 1.934, "bond_order": 0.67, "charge": -0.81, "hydrogen_bonds_accepted": 0}, {"atoms": "Mo6–O7", "group": "O", "length_ang": 1.7, "bond_order": 1.76, "charge": -0.59, "hydrogen_bonds_accepted": 0, "angle_from_the_leaving_atom": 100}, {"atoms": "Mo6–O8", "group": "O", "length_ang": 1.695, "bond_order": 1.78, "charge": -0.58, "hydrogen_bonds_accepted": 0, "angle_from_the_leaving_atom": 99}, {"atoms": "Mo6–O9", "group": "OH₂", "length_ang": 2.268, "bond_order": 0.23, "charge": -0.76, "hydrogen_bonds_accepted": 0, "angle_from_the_leaving_atom": 81}, {"atoms": "Mo6–F10", "group": "F", "length_ang": 1.92, "bond_order": 0.57, "charge": -0.57, "hydrogen_bonds_accepted": 0, "angle_from_the_leaving_atom": 151}, {"atoms": "Mo6–F11", "group": "F", "length_ang": 2.344, "bond_order": 0.16, "charge": -0.59, "hydrogen_bonds_accepted": 1, "angle_from_the_leaving_atom": 82}], "other_changing_bonds": [{"atoms": "O3–H13", "length_ang": 1.218, "bond_order": 0.41}, {"atoms": "F11–H13", "length_ang": 1.142, "bond_order": 0.4}]}, {"point": "intermediate 2", "what": "an intermediate with the bond whole, and a new group other than water on the metal", "molecules": "Mo₂H₃O₇F₂⁻ + H₂O", "free_energy_at_25_C_kJ_per_mol": {"ωB97M-V": -46.9, "PBE0-D3(BJ)": -34.4, "r²SCAN-D4": -57.5, "LC-ωPBE-D3(BJ)": -38.4, "ωB97M-V in C-PCM": -72.5}, "energy_without_thermal_terms_by_ωB97M-V_kJ_per_mol": -125.2, "centre": "Mo6", "centre's_charge": 1.95, "centre's_neighbours": [{"atoms": "Mo6–O5", "group": "O(Mo), which leaves", "length_ang": 1.983, "bond_order": 0.56, "charge": -0.8, "hydrogen_bonds_accepted": 0}, {"atoms": "Mo6–O7", "group": "O", "length_ang": 1.708, "bond_order": 1.73, "charge": -0.62, "hydrogen_bonds_accepted": 0, "angle_from_the_leaving_atom": 94}, {"atoms": "Mo6–O8", "group": "O", "length_ang": 1.698, "bond_order": 1.77, "charge": -0.59, "hydrogen_bonds_accepted": 0, "angle_from_the_leaving_atom": 98}, {"atoms": "Mo6–O9", "group": "OH₂", "length_ang": 2.425, "bond_order": 0.16, "charge": -0.75, "hydrogen_bonds_accepted": 0, "angle_from_the_leaving_atom": 84}, {"atoms": "Mo6–F10", "group": "F", "length_ang": 1.926, "bond_order": 0.56, "charge": -0.57, "hydrogen_bonds_accepted": 0, "angle_from_the_leaving_atom": 158}, {"atoms": "Mo6–F11", "group": "F", "length_ang": 2.042, "bond_order": 0.37, "charge": -0.64, "hydrogen_bonds_accepted": 1, "angle_from_the_leaving_atom": 82}]}, {"point": "saddle 3", "what": "Between the two ends of its descents, Mo6–O5 breaks and H15 moves from O12 to O4.", "unstable_mode_per_cm": "570i", "that_mode_mostly_changes": ["O4–H15", "O12–H15"], "free_energy_at_25_C_kJ_per_mol": {"ωB97M-V": -14.4, "PBE0-D3(BJ)": -7.9, "r²SCAN-D4": -34.1, "LC-ωPBE-D3(BJ)": -7.9, "ωB97M-V in C-PCM": -40.8}, "energy_without_thermal_terms_by_ωB97M-V_kJ_per_mol": -82.8, "centre": "Mo6", "centre's_charge": 1.94, "centre's_neighbours": [{"atoms": "Mo6–O5", "group": "O(Mo), which leaves", "length_ang": 2.533, "bond_order": 0.13, "charge": -0.74, "hydrogen_bonds_accepted": 0}, {"atoms": "Mo6–O7", "group": "O", "length_ang": 1.705, "bond_order": 1.74, "charge": -0.61, "hydrogen_bonds_accepted": 0, "angle_from_the_leaving_atom": 81}, {"atoms": "Mo6–O8", "group": "O", "length_ang": 1.698, "bond_order": 1.74, "charge": -0.61, "hydrogen_bonds_accepted": 0, "angle_from_the_leaving_atom": 172}, {"atoms": "Mo6–O9", "group": "OH", "length_ang": 1.96, "bond_order": 0.67, "charge": -0.81, "hydrogen_bonds_accepted": 1, "angle_from_the_leaving_atom": 83}, {"atoms": "Mo6–F10", "group": "F", "length_ang": 1.929, "bond_order": 0.56, "charge": -0.58, "hydrogen_bonds_accepted": 0, "angle_from_the_leaving_atom": 75}, {"atoms": "Mo6–F11", "group": "F", "length_ang": 2.072, "bond_order": 0.33, "charge": -0.63, "hydrogen_bonds_accepted": 1, "angle_from_the_leaving_atom": 77}], "other_changing_bonds": [{"atoms": "O4–H15", "length_ang": 1.253, "bond_order": 0.38}, {"atoms": "O12–H15", "length_ang": 1.164, "bond_order": 0.45}]}, {"point": "the products' complex", "molecules": "MoH₄O₄F₂ + MoHO₄⁻", "free_energy_at_25_C_kJ_per_mol": {"ωB97M-V": -42.3, "PBE0-D3(BJ)": -26.6, "r²SCAN-D4": -50.2, "LC-ωPBE-D3(BJ)": -32.8, "ωB97M-V in C-PCM": -75.4}, "energy_without_thermal_terms_by_ωB97M-V_kJ_per_mol": -118.7, "centre": "Mo6", "centre's_charge": 1.97, "centre's_neighbours": [{"atoms": "Mo6–O5", "group": "OH(Mo), which leaves", "length_ang": 4.735, "bond_order": 0, "charge": -0.84, "hydrogen_bonds_accepted": 0}, {"atoms": "Mo6–O7", "group": "O", "length_ang": 1.695, "bond_order": 1.79, "charge": -0.57, "hydrogen_bonds_accepted": 0}, {"atoms": "Mo6–O8", "group": "O", "length_ang": 1.694, "bond_order": 1.79, "charge": -0.57, "hydrogen_bonds_accepted": 0}, {"atoms": "Mo6–O9", "group": "OH₂", "length_ang": 2.311, "bond_order": 0.21, "charge": -0.76, "hydrogen_bonds_accepted": 0}, {"atoms": "Mo6–F10", "group": "F", "length_ang": 1.908, "bond_order": 0.59, "charge": -0.55, "hydrogen_bonds_accepted": 0}, {"atoms": "Mo6–F11", "group": "F", "length_ang": 1.914, "bond_order": 0.57, "charge": -0.55, "hydrogen_bonds_accepted": 1}, {"atoms": "Mo6–O12", "group": "OH₂", "length_ang": 2.311, "bond_order": 0.21, "charge": -0.76, "hydrogen_bonds_accepted": 0}]}], "barrier": {"at_25_C_kJ_per_mol": {"ωB97M-V": 32.5, "PBE0-D3(BJ)": 26.5, "r²SCAN-D4": 23.4, "LC-ωPBE-D3(BJ)": 30.4, "ωB97M-V in C-PCM": 31.7}, "range_over_the_methods_kJ_per_mol": 9.1, "that_range_as_percent_of_ωB97M-V's_barrier": 28, "by_ωB97M-V_it_runs": "from intermediate 2 to saddle 3", "its_parts_by_ωB97M-V_kJ_per_mol": {"energy_in_a_vacuum": 66.4, "the_continuum": -24.0, "zero_point_energy": -11.7, "thermal_enthalpy": -2.8, "minus_T_times_entropy": 4.7}, "the_same_rise_by_the_structures'_B3LYP-D4_kJ_per_mol": 30.9}, "rates": [{"celsius": 25, "barrier_by_ωB97M-V_kJ_per_mol": 32.5, "log10_of_the_rate_per_second_with_1_mol_per_L_of_etchant": {"ωB97M-V": 7.1, "PBE0-D3(BJ)": 8.2, "r²SCAN-D4": 8.7, "LC-ωPBE-D3(BJ)": 7.5, "ωB97M-V in C-PCM": 7.2}}, {"celsius": 80, "barrier_by_ωB97M-V_kJ_per_mol": 33.5, "log10_of_the_rate_per_second_with_1_mol_per_L_of_etchant": {"ωB97M-V": 7.9, "PBE0-D3(BJ)": 8.8, "r²SCAN-D4": 9.3, "LC-ωPBE-D3(BJ)": 8.2, "ωB97M-V in C-PCM": 8.0}}], "other_minima": [{"point": "intermediate 3", "what": "an intermediate with the bond whole, and a new group other than water on the metal", "molecules": "Mo₂H₃O₇F₂⁻ + H₂O", "free_energy_at_25_C_kJ_per_mol": {"ωB97M-V": -34.9, "PBE0-D3(BJ)": -18.3, "r²SCAN-D4": -40.6, "LC-ωPBE-D3(BJ)": -25.9, "ωB97M-V in C-PCM": -57.6}, "energy_without_thermal_terms_by_ωB97M-V_kJ_per_mol": -113.2, "centre": "Mo6", "centre's_charge": 1.97, "centre's_neighbours": [{"atoms": "Mo6–O5", "group": "OH(Mo), which leaves", "length_ang": 2.365, "bond_order": 0.17, "charge": -0.84, "hydrogen_bonds_accepted": 0}, {"atoms": "Mo6–O7", "group": "O", "length_ang": 1.694, "bond_order": 1.79, "charge": -0.57, "hydrogen_bonds_accepted": 0, "angle_from_the_leaving_atom": 172}, {"atoms": "Mo6–O8", "group": "O", "length_ang": 1.697, "bond_order": 1.77, "charge": -0.58, "hydrogen_bonds_accepted": 0, "angle_from_the_leaving_atom": 84}, {"atoms": "Mo6–O9", "group": "OH₂", "length_ang": 2.268, "bond_order": 0.23, "charge": -0.75, "hydrogen_bonds_accepted": 0, "angle_from_the_leaving_atom": 79}, {"atoms": "Mo6–F10", "group": "F", "length_ang": 1.908, "bond_order": 0.59, "charge": -0.55, "hydrogen_bonds_accepted": 0, "angle_from_the_leaving_atom": 80}, {"atoms": "Mo6–F11", "group": "F", "length_ang": 1.908, "bond_order": 0.59, "charge": -0.55, "hydrogen_bonds_accepted": 0, "angle_from_the_leaving_atom": 79}]}], "ways_into_side_wells": [{"from": "intermediate 2", "to": "intermediate 3", "point": "saddle 4", "what": "Between the two ends of its descents, H17 moves from O12 to O5.", "unstable_mode_per_cm": "427i", "that_mode_mostly_changes": ["O12–H17", "O5–H17"], "free_energy_at_25_C_kJ_per_mol": {"ωB97M-V": -20.6, "PBE0-D3(BJ)": -16.2, "r²SCAN-D4": -35.2, "LC-ωPBE-D3(BJ)": -17.2, "ωB97M-V in C-PCM": -41.0}, "energy_without_thermal_terms_by_ωB97M-V_kJ_per_mol": -87.3, "centre": "Mo6", "centre's_charge": 2.0, "centre's_neighbours": [{"atoms": "Mo6–O5", "group": "OH(Mo), which leaves", "length_ang": 2.02, "bond_order": 0.5, "charge": -0.84, "hydrogen_bonds_accepted": 0}, {"atoms": "Mo6–O7", "group": "O", "length_ang": 1.694, "bond_order": 1.77, "charge": -0.6, "hydrogen_bonds_accepted": 0, "angle_from_the_leaving_atom": 96}, {"atoms": "Mo6–O8", "group": "O", "length_ang": 1.695, "bond_order": 1.76, "charge": -0.6, "hydrogen_bonds_accepted": 0, "angle_from_the_leaving_atom": 94}, {"atoms": "Mo6–F10", "group": "F", "length_ang": 1.97, "bond_order": 0.47, "charge": -0.6, "hydrogen_bonds_accepted": 0, "angle_from_the_leaving_atom": 76}, {"atoms": "Mo6–F11", "group": "F", "length_ang": 1.913, "bond_order": 0.59, "charge": -0.56, "hydrogen_bonds_accepted": 0, "angle_from_the_leaving_atom": 156}], "other_changing_bonds": [{"atoms": "O5–H17", "length_ang": 1.153, "bond_order": 0.47}, {"atoms": "O12–H17", "length_ang": 1.267, "bond_order": 0.36}]}, {"from": "intermediate 1", "to": "an intermediate with the bond whole, and a new group other than water on the metal", "point": "held point 1", "what": "No clearly lower saddle was found for this part, in which Mo6–F11 forms. So B3LYP-D4 held that bond at a series of lengths, and relaxed each structure from its neighbour, starting from an arrangement that the learned potential had searched for. All of that scan lies under a minimum with the bond whole, in another arrangement, so this is that minimum, with the bond held. Any barrier between the two arrangements isn't counted.", "scan's_lengths_ang": [2.4, 2.51, 2.67], "scan's_B3LYP-D4_energies_above_a_minimum_with_the_bond_whole_kJ_per_mol": [-22.9, -24.3, -24.8], "free_energy_at_25_C_kJ_per_mol": {"ωB97M-V": -0.3, "PBE0-D3(BJ)": 8.8, "r²SCAN-D4": -15.2, "LC-ωPBE-D3(BJ)": 7.9, "ωB97M-V in C-PCM": -24.8}, "energy_without_thermal_terms_by_ωB97M-V_kJ_per_mol": -71.8, "centre": "Mo6", "centre's_charge": 1.93, "centre's_neighbours": [{"atoms": "Mo6–O5", "group": "O(Mo), which leaves", "length_ang": 2.169, "bond_order": 0.31, "charge": -0.82, "hydrogen_bonds_accepted": 0}, {"atoms": "Mo6–O7", "group": "O", "length_ang": 1.697, "bond_order": 1.75, "charge": -0.6, "hydrogen_bonds_accepted": 0, "angle_from_the_leaving_atom": 94}, {"atoms": "Mo6–O8", "group": "O", "length_ang": 1.704, "bond_order": 1.76, "charge": -0.6, "hydrogen_bonds_accepted": 0, "angle_from_the_leaving_atom": 162}, {"atoms": "Mo6–O9", "group": "OH", "length_ang": 1.963, "bond_order": 0.65, "charge": -0.82, "hydrogen_bonds_accepted": 1, "angle_from_the_leaving_atom": 82}, {"atoms": "Mo6–F10", "group": "F", "length_ang": 1.93, "bond_order": 0.55, "charge": -0.58, "hydrogen_bonds_accepted": 0, "angle_from_the_leaving_atom": 80}, {"atoms": "Mo6–F11", "group": "FH", "length_ang": 2.39, "bond_order": 0.13, "charge": -0.57, "hydrogen_bonds_accepted": 0, "angle_from_the_leaving_atom": 78}], "other_imaginary_modes_counted_as_real_per_cm": ["25i"]}, {"from": "intermediate 2", "to": "an intermediate with the bond whole, and a new group other than water on the metal", "point": "saddle 5", "what": "Between the two ends of its descents, H17 moves from O12 to F11.", "unstable_mode_per_cm": "52i", "that_mode_mostly_changes": ["O12–H17", "F11–H17", "Mo2–O4", "Mo2–O3"], "free_energy_at_25_C_kJ_per_mol": {"ωB97M-V": 3.8, "PBE0-D3(BJ)": 13.8, "r²SCAN-D4": -10.1, "LC-ωPBE-D3(BJ)": 12.4, "ωB97M-V in C-PCM": -18.5}, "energy_without_thermal_terms_by_ωB97M-V_kJ_per_mol": -70.8, "centre": "Mo6", "centre's_charge": 1.93, "centre's_neighbours": [{"atoms": "Mo6–O5", "group": "O(Mo), which leaves", "length_ang": 2.163, "bond_order": 0.32, "charge": -0.82, "hydrogen_bonds_accepted": 0}, {"atoms": "Mo6–O7", "group": "O", "length_ang": 1.696, "bond_order": 1.76, "charge": -0.59, "hydrogen_bonds_accepted": 0, "angle_from_the_leaving_atom": 95}, {"atoms": "Mo6–O8", "group": "O", "length_ang": 1.704, "bond_order": 1.75, "charge": -0.6, "hydrogen_bonds_accepted": 0, "angle_from_the_leaving_atom": 161}, {"atoms": "Mo6–O9", "group": "OH", "length_ang": 1.96, "bond_order": 0.66, "charge": -0.81, "hydrogen_bonds_accepted": 1, "angle_from_the_leaving_atom": 82}, {"atoms": "Mo6–F10", "group": "F", "length_ang": 1.93, "bond_order": 0.55, "charge": -0.58, "hydrogen_bonds_accepted": 0, "angle_from_the_leaving_atom": 79}, {"atoms": "Mo6–F11", "group": "FH", "length_ang": 2.407, "bond_order": 0.13, "charge": -0.56, "hydrogen_bonds_accepted": 0, "angle_from_the_leaving_atom": 78}], "other_changing_bonds": [{"atoms": "Mo2–O3", "length_ang": 1.886, "bond_order": 0.8}, {"atoms": "Mo2–O4", "length_ang": 1.724, "bond_order": 1.56}, {"atoms": "F11–H17", "length_ang": 1.054, "bond_order": 0.5}, {"atoms": "O12–H17", "length_ang": 1.33, "bond_order": 0.31}]}], "net_reaction": {"about": "That bond's reaction with the neutral reagent, between separate molecules in the continuum with no explicit water, each at 1 mol/L but for water, which is pure. Against eight measured equilibria, ωB97M-V's net reactions are 28 kJ/mol (109%) too favourable for the four in which HF replaces a borate's OH, and 6 (47%) off on average for the rest. Against the NBS tables (Wagman et al., J. Phys. Chem. Ref. Data 11, Suppl. 2, 1982), ωB97M-V in SMD hydrates a lone HF 14 kJ/mol (43%) too weakly, and a water 4 kJ/mol (16%) too strongly, which by itself makes the side with HF too high.", "smiles": "F + [O]=[Mo](=[O])([OH])[O][Mo](=[O])(=[O])[OH] >> [O]=[Mo](=[O])([OH])[F] + [O]=[Mo](=[O])([OH])[OH]", "free_energy_at_25_C_kJ_per_mol": {"ωB97M-V": -15.1, "PBE0-D3(BJ)": -8.4, "r²SCAN-D4": -15.9, "LC-ωPBE-D3(BJ)": -12.6, "CCSD(T)": 0.5, "ωB97M-V in C-PCM": -13.3}, "energy_without_thermal_terms_by_ωB97M-V_kJ_per_mol": -7.0}, "other_saddles_or_held_points": {"about": "These are the structures' own B3LYP-D4 energies, with no thermal terms, above the reactants' complex. None is on the paths above.", "list": [{"between": ["the products' complex", "intermediate 3"], "is_a_saddle": true, "energy_kJ_per_mol": 13.1, "changing_bonds_ang": ["O–Mo 3.48"]}, {"between": ["the products' complex", "an intermediate with the bond whole, and a new group other than water on the metal"], "is_a_saddle": true, "energy_kJ_per_mol": 37.7, "changing_bonds_ang": ["O–H 1.24", "O–Mo 2.52", "Mo–F 2.37", "F–H 1.11"]}, {"between": ["an intermediate with the bond whole, and a new group other than water on the metal", "an intermediate with the bond whole, and a new group other than water on the metal"], "is_a_saddle": true, "energy_kJ_per_mol": 40.4, "changing_bonds_ang": ["Mo–F 3.16"]}, {"between": ["intermediate 1", "an intermediate with the bond whole, and a new group other than water on the metal"], "is_a_saddle": true, "energy_kJ_per_mol": 44.2, "changing_bonds_ang": ["O–H 1.40", "O–H 1.22", "F–H 1.71", "F–H 1.02", "O–H 1.20"]}]}, "starts_in_the_search": 10204, "series": ["MO₂(OH)–OMO₂OH, in which what changes is the element M", "MoO₂(OH)–OMoO₂OH with each etchant"], "structures_ang": {"the separate cluster": ["O 0.013 0.832 -2.370", "Mo 0.244 -0.690 -1.662", "O 1.974 -1.318 -1.981", "O -0.847 -1.778 -2.377", "O -0.124 -0.597 0.179", "Mo -0.273 0.577 1.640", "O 0.750 1.913 1.423", "O 0.221 -0.248 3.037", "O -2.016 1.222 1.820", "H 2.702 -0.685 -2.125", "H -2.645 0.774 2.417"], "the reactants' complex": ["O -2.131 -1.189 1.239", "Mo -0.573 -1.528 1.836", "O 0.355 -2.575 0.622", "O -0.715 -2.385 3.303", "O 0.324 0.081 2.141", "Mo 0.850 1.629 1.152", "O 1.681 2.726 2.182", "O 1.891 1.145 -0.146", "O -0.576 2.409 0.479", "F -1.585 1.849 -1.662", "F -0.005 -2.115 -1.900", "O 0.494 0.166 -2.285", "H 0.205 -2.437 -0.362", "H -1.189 2.100 -0.770", "H 0.210 -1.074 -2.075", "H 1.082 0.487 -1.554", "H -0.318 0.714 -2.197"], "saddle 1": ["O -1.252 -1.365 -1.970", "Mo -0.341 0.110 -2.062", "O -1.264 1.402 -1.296", "O -0.042 0.502 -3.711", "O 1.288 -0.129 -1.122", "Mo 2.088 0.380 0.508", "O 2.830 1.849 0.090", "O 3.379 -0.645 0.944", "O 1.041 0.926 1.990", "F -2.397 1.001 0.822", "F 0.827 -1.557 1.165", "O -1.498 -1.599 0.779", "H -1.946 1.202 -0.059", "H 0.990 1.883 2.161", "H -0.262 -1.564 1.001", "H -1.870 -0.706 0.962", "H -1.571 -1.691 -0.203"], "intermediate 1": ["O 2.629 0.662 -2.613", "Mo 1.605 -0.167 -1.502", "O 0.959 -1.626 -2.266", "O 2.509 -0.583 -0.078", "O 0.187 0.925 -0.946", "Mo -0.945 1.480 0.484", "O -2.445 1.530 -0.313", "O -0.491 3.113 0.622", "O 0.937 0.876 1.759", "F -1.123 -2.548 -1.434", "F -1.604 1.232 2.277", "O -1.164 -0.849 0.724", "H -0.245 -2.207 -1.805", "H 1.593 0.312 1.290", "H 0.710 0.397 2.572", "H -1.217 -1.422 -0.073", "H -1.895 -1.123 1.301"], "saddle 2": ["O 1.844 2.209 0.338", "Mo 0.580 1.589 1.344", "O -1.032 2.114 0.737", "O 0.831 2.131 2.954", "O 0.487 -0.263 1.219", "Mo -0.757 -1.684 0.805", "O -1.721 -1.642 2.204", "O 0.264 -3.014 1.049", "O 0.040 -1.271 -1.277", "F -2.033 -2.512 -0.368", "F -2.073 0.112 0.072", "O 1.789 0.597 -1.967", "H -1.643 1.129 0.360", "H -0.604 -1.321 -2.000", "H 0.679 -0.531 -1.505", "H 1.878 1.249 -1.238", "H 1.472 1.109 -2.727"], "intermediate 2": ["O 1.496 -1.405 -3.154", "Mo 0.482 -0.878 -1.881", "O -0.418 -2.345 -1.187", "O -0.644 0.275 -2.484", "O 1.443 -0.074 -0.554", "Mo 1.373 1.326 0.849", "O 1.722 2.606 -0.227", "O 2.857 0.984 1.599", "O -0.876 1.701 0.024", "F 0.604 2.429 2.228", "F 0.231 -0.084 1.787", "O -1.759 -1.616 0.914", "H -1.049 -1.060 1.319", "H -1.534 1.172 0.503", "H -0.973 1.429 -0.911", "H -1.016 -2.142 -0.385", "H -1.939 -2.318 1.558"], "saddle 3": ["O -2.192 2.508 -1.748", "Mo -1.193 1.591 -0.697", "O 0.411 2.508 -0.372", "O -2.061 1.278 0.838", "O -0.764 0.067 -1.403", "Mo 1.409 -1.188 -1.058", "O 1.826 -0.296 -2.450", "O 2.737 -2.211 -0.786", "O 1.807 0.299 0.155", "F 0.236 -2.461 -1.907", "F 0.276 -1.768 0.576", "O -1.530 -0.757 2.026", "H -1.146 -0.549 2.896", "H 1.674 0.089 1.095", "H -1.803 0.240 1.491", "H 1.109 1.830 -0.128", "H -0.797 -1.181 1.473"], "the products' complex": ["O 2.064 -1.172 -0.075", "Mo 2.493 0.351 0.664", "O 4.058 0.244 1.382", "O 1.297 0.727 1.880", "O 2.543 1.723 -0.656", "Mo -1.939 0.214 -0.870", "O -2.923 1.550 -0.525", "O -2.218 -0.082 -2.515", "O -1.257 0.199 1.338", "F -3.014 -1.174 -0.124", "F -0.253 1.111 -1.002", "O -0.465 -1.566 -0.843", "H 0.475 -1.420 -0.537", "H -0.300 0.395 1.546", "H 1.695 1.868 -1.116", "H -1.471 -0.617 1.819", "H -0.782 -2.350 -0.368"], "intermediate 3": ["O 2.848 2.193 1.160", "Mo 1.309 1.533 0.744", "O 0.224 1.710 2.095", "O 0.651 2.361 -0.629", "O 1.442 -0.349 0.252", "Mo 0.206 -1.713 -1.233", "O -0.840 -2.514 -2.298", "O 1.512 -2.782 -1.055", "O -1.162 0.088 -1.065", "F -0.711 -2.080 0.399", "F 0.984 -0.477 -2.460", "O -2.252 0.708 1.277", "H 2.079 -0.887 0.754", "H -0.729 0.937 -1.282", "H -1.615 0.252 -0.183", "H -2.499 -0.057 1.819", "H -1.445 1.077 1.705"], "saddle 4": ["O 1.148 1.510 2.639", "Mo -0.026 0.507 1.861", "O 0.375 -1.148 2.204", "O -1.593 0.827 2.519", "O 0.020 0.602 -0.106", "Mo -0.432 2.226 -1.220", "O -1.740 1.530 -2.040", "O 0.934 2.078 -2.213", "O 0.204 -3.245 0.447", "F -0.536 2.873 0.638", "F -0.803 4.073 -1.556", "O 0.574 -1.385 -1.372", "H 0.439 -2.172 -0.755", "H 0.262 -2.602 1.193", "H 0.958 -3.844 0.566", "H -0.066 -1.484 -2.096", "H 0.281 -0.347 -0.708"], "held point 1": ["O -1.312 2.902 -1.858", "Mo -1.316 1.553 -0.785", "O -0.290 1.883 0.776", "O -2.941 1.176 -0.363", "O -0.487 0.160 -1.524", "Mo 1.257 -1.097 -1.240", "O 2.048 -0.508 -2.621", "O 2.327 -2.262 -0.609", "O 1.694 0.291 0.077", "F 0.045 -2.357 -2.059", "F -0.159 -1.791 0.556", "O -0.780 -0.336 2.321", "H -0.719 0.576 1.943", "H 2.196 -0.021 0.847", "H -1.712 -0.469 2.562", "H 0.600 1.433 0.621", "H -0.451 -1.132 1.355"], "saddle 5": ["O -1.507 2.758 -1.880", "Mo -1.306 1.535 -0.681", "O -0.104 2.072 0.669", "O -2.845 1.166 0.003", "O -0.534 0.085 -1.372", "Mo 1.272 -1.095 -1.223", "O 1.971 -0.449 -2.627", "O 2.399 -2.251 -0.678", "O 1.743 0.273 0.098", "F 0.057 -2.380 -1.998", "F -0.003 -1.867 0.667", "O -1.051 -0.382 2.210", "H -0.611 0.488 2.135", "H 2.217 -0.051 0.881", "H -1.959 -0.216 1.896", "H 0.725 1.509 0.562", "H -0.464 -1.196 1.338"]}, "run_times": ["search by a learned potential (OrbMol-v2) plus a model of solvation, 7 runs (6 to 17 atoms): 59 to 2,091 s each on 16 vCPUs (AMD EPYC, Intel Xeon).", "convergence of saddles, with the descents to their ends, by B3LYP-D4 in C-PCM water, in PySCF, 26 runs (17 atoms): 266 to 2,074 s each on 8 vCPUs (AMD EPYC, Intel Xeon).", "relaxation of the lowest candidates by B3LYP-D4 in C-PCM water, in PySCF, 13 runs (11 to 17 atoms): 215 to 995 s each on 8 vCPUs (AMD EPYC, Intel Xeon).", "vibrations by B3LYP-D4 in C-PCM water, in PySCF, 13 runs (11 to 17 atoms): 165 to 759 s each on 16 vCPUs (AMD EPYC, Intel Xeon).", "def2-TZVPD single points in PySCF, in four functionals in SMD water, and in ωB97M-V also in C-PCM and a vacuum, 30 runs (2 to 17 atoms): 11 to 1,471 s each on 4 vCPUs (AMD EPYC, Intel Xeon).", "relaxed scan of a bond by B3LYP-D4 in C-PCM water, in PySCF, 2 runs (17 atoms): 390 to 1,213 s each on 8 vCPUs (AMD EPYC).", "search by a learned potential (OrbMol-v2) plus a model of solvation, 4 runs (2 to 7 atoms): 11 to 308 s each on 4 vCPUs (AMD EPYC).", "relaxation of the lowest candidates by B3LYP-D4 in C-PCM water, in PySCF, 6 runs (2 to 7 atoms): 12 to 100 s each on 4 vCPUs (AMD EPYC).", "vibrations by B3LYP-D4 in C-PCM water, in PySCF, 6 runs (2 to 7 atoms): 7 to 69 s each on 4 vCPUs (AMD EPYC, Intel Xeon)."]}